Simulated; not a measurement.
{"formula": "UIrGe", "space_group": "Pnma", "property": "Mössbauer parameters", "of": {"nucleus": "193Ir"}, "method": {"name": "r²SCAN", "program": "dft", "known_error": "These runs use the DFT code's usual PAW data, as the ground state did."}, "notes": ["The hyperfine field rests on the calculated magnetic order, leaves out its orbital and dipolar parts, which can be as large, and isn't given as a value. It has hardly been tested at this nucleus, and may be several times off.", "Spin–orbit coupling is left out, which can move the gradients at and beside U and Ir. In our tests it moved some heavy elements' by next to nothing, and Bi's in Bi₂Se₃ by over half.", "The gradients are those of the magnetic state, whose order, uneven filling of the orbitals or slight distortion can give a site a gradient or an asymmetry that the structure's symmetry forbids.", "The remaining notes are on the crystal's structure and ground state.", "A partly filled 5f shell has several states in r²SCAN, and a calculation can end in one that is up to 0.1 eV per atom above the lowest, with another gap and another ranking of the magnetic orders. In our tests, r²SCAN's volumes for metals with moments on uranium ran from 4% too small to 7% too large.", "DFT can miss strong correlation in the 5f bands of uranium, so the real states at the Fermi level may be quite different.", "r²SCAN can give a metal moments that are too large, or that the real one lacks, and can choose the wrong order."], "caution": "The crystal's structure or ground state is in some doubt; see the notes after the results.", "structure": {"cell": {"a": 6.959, "b": 4.342, "c": 7.558}, "sites": [["U", "4c", 0.0116, 0.25, 0.2075], ["Ir", "4c", 0.2759, 0.25, 0.9118], ["Ge", "4c", 0.1803, 0.25, 0.584]], "relaxed_in": "r²SCAN", "starting_structure": "a calculated one from the Materials Project"}, "values": {"sites": {"Ir": {"isomer_shift_mm_per_s": 0.97, "quadrupole_splitting_mm_per_s": 3.38, "Vzz_1e21_V_per_m2": 21.5, "asymmetry": 0.35, "Vzz_axis": "at 88° to its shortest bond (to Ge)", "contact_hyperfine_field_T": null}}}, "ground_state": {"method": "r²SCAN", "program": "dft", "energy_above_hull_meV_per_atom": 0, "magnetic_order": "antiferromagnetic"}, "notes_on_the_results": {"notes": ["The parameters are for atoms at rest. Velocities are for the γ ray of 73 keV. The splitting has the sign of eQVzz, for the ground level's tabulated quadrupole moment Q of +751 mb (Stone, IAEA, INDC(NDS)-0833, 2021).", "At Ir the calculation gives a contact hyperfine field of size 7.6 T.", "By Löwdin's projections in the DFT code, Ir's d orbitals hold 7.89 electrons, and dxy + dx²−y² − (dxz + dyz)/2 − dz² is +0.01, with z along the axis of Vzz. These counts move charge from anions to cations, so they compare only between sites with like neighbours, and to about 0.03 electron. A positive imbalance makes Vzz more positive, but uneven p orbitals, which aren't counted, often outweigh it.", "The isomer shift is against Ir metal, from the density at the nucleus by a straight line that is fitted to the measured shifts of 7 sites. So few sites make the known error itself unsure, and five of them are complex ions, which we calculated in salts of our own choice.", "The remaining notes are on the crystal's structure and ground state.", "Learned potentials relaxed some other structures of this formula and put them higher, and DFT didn't calculate them, so one may still be lower.", "The ground state's moments on uranium are the spins alone, without the orbital moments that spin–orbit coupling brings. The real moments on uranium, and their order, may be quite different, and in many such metals they vanish.", "In its magnetic order, a distortion shifts atoms by up to 0.01 Å, which is averaged out in the structure that is given."]}, "run_times": {"this_property": ["r²SCAN single point with electric field gradients (24 atoms, 420 k-points, spin-polarised): 13 min on 16 vCPUs (Intel Xeon).", "r²SCAN single point with electric field gradients on a coarser k-mesh as a check (24 atoms, 200 k-points, spin-polarised): 7.0 min on 16 vCPUs (Intel Xeon).", "r²SCAN single point (24 atoms, 200 k-points, spin-polarised): 3.2 min on 16 vCPUs (AMD EPYC).", "Together these used 6.2 vCPU-hours."]}}